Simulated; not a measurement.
{"formula": "Cu5MgO8", "space_group": "F-43m", "property": "band gap", "method": {"name": "HSE06, without phonons or spin–orbit coupling", "program": "dft", "known_error": "In our tests on nine magnetic oxides of copper, HSE06's gap was always wider than the measured one, by 1.4 eV on average."}, "notes": ["Whether the gap is direct is judged in the zone of the magnetic cell, which is twice as large as the crystal's primitive cell and folds its bands.", "HSE06 can hold up moments and open a false gap in a compound of more than divalent copper that is really a metal.", "The remaining notes are on the crystal's structure and ground state.", "r²SCAN can choose the wrong magnetic order, or give one to a crystal that really has none."], "caution": "The crystal's structure or ground state is in some doubt; see the notes after the results.", "values": {"band_gap_eV": 2.16, "gap_type": "indirect", "least_direct_gap_eV": 2.37}, "structure": {"cell": {"a": 8.257}, "sites": [["Cu", "4a", 0, 0, 0], ["Cu", "16e", 0.6241, 0.6241, 0.6241], ["Mg", "4c", 0.25, 0.25, 0.25], ["O", "16e", 0.3863, 0.3863, 0.3863], ["O", "16e", 0.8651, 0.8651, 0.8651]], "relaxed_in": "r²SCAN", "starting_structure": "a calculated one from the Alexandria database"}, "ground_state": {"method": "r²SCAN", "program": "dft", "energy_above_hull_meV_per_atom": 31, "band_gap_eV": 0.31, "magnetic_order": "antiferromagnetic"}, "notes_on_the_results": {"notes": ["The remaining notes are on the crystal's structure and ground state.", "In its magnetic order, a distortion strains the crystal by up to 2.6% and shifts atoms by up to 0.05 Å, which is averaged out in the structure that is given."]}, "run_times": {"this_property": ["HSE06 single point with band energies (28 atoms, 32 k-points, bands at 1 k-point, spin-polarised): 2.1 min on 16 vCPUs (AMD EPYC)."]}}